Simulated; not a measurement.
{"formula": "ScTiZnGa", "space_group": "F-43m", "property": "relaxed structure and formation energy", "method": {"name": "r²SCAN", "program": "dft", "known_error": "On alloys and other crystals with few anions or none in our tests, it missed measured formation enthalpies by 0.05 eV per atom and volumes by 1.5% on average. Its competing phases and elements may have used any of our builds. Put on one zero, their energies agreed within 0.13 meV per atom in nine of ten, but about one magnetic run in fifty ended in another state."}, "notes": ["A learned potential took the relaxation's first steps, and DFT finished it. No distortion of lower symmetry was looked for, except any that an order of spins or orbitals brings, so the crystal may be unstable against one.", "The hull is built from a list of measured and predicted phases of these elements, in the same method. Most of those were relaxed by a learned potential and then loosely by DFT, which in a few left the potential's cell as it was.", "In our tests the cohesive energies of 22 transition metals missed by 0.4 eV per atom on average, and a compound carries its elements' errors in proportion.", "The states at the Fermi level are averaged over about 0.1 eV.", "Our list of phases has no other structure of this formula, so none was compared.", "r²SCAN can give a metal moments that are too large, or that the real one lacks, and can choose the wrong order."], "caution": "Some of these results are doubtful; see the notes after them.", "structure": {"cell": {"a": 6.484}, "sites": [["Sc", "4a", 0, 0, 0], ["Ti", "4b", 0.5, 0.5, 0.5], ["Zn", "4c", 0.25, 0.25, 0.25], ["Ga", "4d", 0.75, 0.75, 0.75]], "relaxed_in": "r²SCAN", "before_relaxation": {"source": "a calculated one from the Open Quantum Materials Database", "space_group": "F-43m", "cell": {"a": 6.48}, "sites": [["Sc", "4a", 0, 0, 0], ["Ti", "4b", 0.5, 0.5, 0.5], ["Zn", "4c", 0.25, 0.25, 0.25], ["Ga", "4d", 0.75, 0.75, 0.75]]}}, "values": {"formation_energy_eV_per_atom": -0.431, "energy_above_hull_meV_per_atom": 79, "cohesive_energy_eV_per_atom": 3.69, "band_gap_eV": 0.0, "states_at_fermi_level_per_eV_per_atom": 0.39, "unenhanced_sommerfeld_coefficient_mJ_per_K2_per_mol_of_atoms": 0.91, "density_g_per_cm3": 5.55, "volume_Å3_per_atom": 17.03, "magnetic_order": "antiferromagnetic", "kind_of_order_is_decided_in_this_method": true, "net_moment_μB_per_formula_unit": 0.0, "dimensions_of_bonding": 3, "is_polar": false, "nearest_neighbours_Å": {"Sc–Ga": 2.81, "Ti–Zn": 2.81}, "neighbours": {"Sc": "4 Ga at 2.81 Å, 4 Zn at 2.81 Å and 6 Ti at 3.24 Å", "Ti": "4 Zn at 2.81 Å, 4 Ga at 2.81 Å and 6 Sc at 3.24 Å", "Zn": "4 Ti at 2.81 Å, 4 Sc at 2.81 Å and 6 Ga at 3.24 Å", "Ga": "4 Sc at 2.81 Å, 4 Ti at 2.81 Å and 6 Zn at 3.24 Å"}, "lowest_mixture_of_other_formulas": [{"formula": "Ti5Ga3", "space_group": "I4/mcm", "share_of_atoms": 0.4, "formation_energy_eV_per_atom": -0.507, "structure_is_from": "the Materials Project"}, {"formula": "ScZn", "space_group": "Pm-3m", "share_of_atoms": 0.3, "formation_energy_eV_per_atom": -0.407, "structure_is_from": "the Materials Project"}, {"formula": "ScZnGa", "space_group": "P6_3mc", "share_of_atoms": 0.3, "formation_energy_eV_per_atom": -0.617, "structure_is_from": "our own calculations"}], "energy_above_that_mixture_meV_per_atom": 79}, "notes_on_the_results": {"notes": ["The formation energy is relative to hcp Sc (ferromagnetic in r²SCAN, unlike the real metal; the moments lower that metal by about 40 meV per Sc atom), ω-Ti (lower in r²SCAN than its usual form), hcp Zn and α-Ga.", "In its magnetic order, a distortion strains the crystal by up to 2.8%, which is averaged out in the structure that is given."]}, "run_times": {"relaxation_and_ground_state": ["The learned potential PET-MAD, first guess at the structure, which DFT may not use (4 atoms): 18 s on 4 vCPUs (AMD EPYC).", "r²SCAN single point, 6 runs: from 5 s (4 atoms, 9×9×9 k-mesh, light settings) to 23 s (8 atoms, 432 k-points, spin-polarised, light settings) on 4 vCPUs (AMD EPYC), summing to 73 s.", "r²SCAN single point, 4 runs (spin-polarised): from 10 s (16 atoms, 216 k-points, light settings) to 49 s (16 atoms, 864 k-points) on 16 vCPUs (AMD EPYC), summing to 95 s.", "r²SCAN relaxation (4 atoms, 8×8×8 k-mesh, spin-polarised, 4 steps): 13 s on 4 vCPUs (AMD EPYC).", "r²SCAN relaxation, 2 runs (spin-polarised): 13 s (4 atoms, 15×15×15 k-mesh, 4 steps) and 2.4 min (16 atoms, 864 k-points, 6 steps) on 16 vCPUs (AMD EPYC).", "r²SCAN single point with band energies (16 atoms, 864 k-points, bands at 99 k-points, spin-polarised): 74 s on 16 vCPUs (AMD EPYC).", "Together these used 94 vCPU-minutes."]}}